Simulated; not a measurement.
{"formula": "Ba(OH)Cl·4H2O", "space_group": "P-1", "property": "electric field gradients and quadrupole couplings", "method": {"name": "r²SCAN+rVV10", "program": "dft", "known_error": "In our tests on 74 crystals, 83 quadrupole couplings of various elements lay typically 10% from the measured ones, and within 25% four times in five, though small ones can be far off."}, "notes": ["The gradients are for atoms at rest. Vzz is the tensor's principal value of largest size. A coupling is the size of eQVzz/h, for the isotope's tabulated quadrupole moment Q (Stone, IAEA, INDC(NDS)-0833, 2021). A site's number counts its element's sites in the structure's order.", "Our tests had no ²H. Where water or a CH₃, NH₃ or NH₄ group turns, a measured coupling is an average, and can be far smaller.", "The remaining notes are on the crystal's structure and ground state.", "The gap in r²SCAN+rVV10 is typically 20 to 30% too narrow, by our tests."], "caution": "Some of these results are doubtful; see the notes after them.", "values": {"sites": {"Ba": {"Vzz_1e21_V_per_m2": 6.08, "asymmetry": 0.46, "isotope": "137Ba", "quadrupole_coupling_size_MHz": 34.7, "highest_NQR_line_MHz": 18.0}, "O1": {"Vzz_1e21_V_per_m2": -12.8, "asymmetry": 0.89, "isotope": "17O", "quadrupole_coupling_size_MHz": 7.9, "highest_NQR_line_MHz": 2.13}, "O2": {"Vzz_1e21_V_per_m2": -12.7, "asymmetry": 0.88, "isotope": "17O", "quadrupole_coupling_size_MHz": 7.88, "highest_NQR_line_MHz": 2.13}, "O3": {"Vzz_1e21_V_per_m2": -11.5, "asymmetry": 0.97, "isotope": "17O", "quadrupole_coupling_size_MHz": 7.11, "highest_NQR_line_MHz": 1.89}, "O4": {"Vzz_1e21_V_per_m2": -12.9, "asymmetry": 0.87, "isotope": "17O", "quadrupole_coupling_size_MHz": 8.0, "highest_NQR_line_MHz": 2.16}, "O5": {"Vzz_1e21_V_per_m2": 12.3, "asymmetry": 0.23, "isotope": "17O", "quadrupole_coupling_size_MHz": 7.64, "highest_NQR_line_MHz": 2.27}, "H1": {"Vzz_1e21_V_per_m2": 3.93, "asymmetry": 0.11, "isotope": "2H", "quadrupole_coupling_size_MHz": 0.271, "highest_NQR_line_MHz": 0.211}, "H2": {"Vzz_1e21_V_per_m2": 3.73, "asymmetry": 0.09, "isotope": "2H", "quadrupole_coupling_size_MHz": 0.258, "highest_NQR_line_MHz": 0.199}, "H3": {"Vzz_1e21_V_per_m2": 3.94, "asymmetry": 0.11, "isotope": "2H", "quadrupole_coupling_size_MHz": 0.272, "highest_NQR_line_MHz": 0.212}, "H4": {"Vzz_1e21_V_per_m2": 2.42, "asymmetry": 0.16, "isotope": "2H", "quadrupole_coupling_size_MHz": 0.167, "highest_NQR_line_MHz": 0.132}, "H5": {"Vzz_1e21_V_per_m2": 2.19, "asymmetry": 0.15, "isotope": "2H", "quadrupole_coupling_size_MHz": 0.151, "highest_NQR_line_MHz": 0.119}, "H6": {"Vzz_1e21_V_per_m2": 2.25, "asymmetry": 0.17, "isotope": "2H", "quadrupole_coupling_size_MHz": 0.156, "highest_NQR_line_MHz": 0.123}, "H7": {"Vzz_1e21_V_per_m2": 2.9, "asymmetry": 0.14, "isotope": "2H", "quadrupole_coupling_size_MHz": 0.2, "highest_NQR_line_MHz": 0.157}, "H8": {"Vzz_1e21_V_per_m2": 3.83, "asymmetry": 0.11, "isotope": "2H", "quadrupole_coupling_size_MHz": 0.264, "highest_NQR_line_MHz": 0.205}, "H9": {"Vzz_1e21_V_per_m2": 4.35, "asymmetry": 0.02, "isotope": "2H", "quadrupole_coupling_size_MHz": 0.301, "highest_NQR_line_MHz": 0.227}, "Cl": {"Vzz_1e21_V_per_m2": 0.8, "asymmetry": 0.44, "Vzz_axis": "at 23° to the line to its nearest atom, an H", "isotope": "35Cl", "quadrupole_coupling_size_MHz": 1.59, "highest_NQR_line_MHz": 0.82}}}, "structure": {"cell": {"a": 6.22, "b": 7.213, "c": 7.913, "alpha": 90.55, "beta": 72.41, "gamma": 89.85}, "sites": [["Ba", "2i", 0.1736, 0.4401, 0.2194], ["O", "2i", 0.162, 0.6729, 0.9322], ["O", "2i", 0.1909, 0.6826, 0.4989], ["O", "2i", 0.2047, 0.3095, 0.6695], ["O", "2i", 0.4504, 0.3186, 0.8925], ["O", "2i", 0.4898, 0.284, 0.3528], ["H", "2i", 0.1413, 0.7953, 0.9874], ["H", "2i", 0.1239, 0.192, 0.6881], ["H", "2i", 0.1736, 0.8022, 0.4489], ["H", "2i", 0.2991, 0.6851, 0.8252], ["H", "2i", 0.3163, 0.3027, 0.5457], ["H", "2i", 0.3188, 0.6991, 0.5524], ["H", "2i", 0.3623, 0.313, 0.8068], ["H", "2i", 0.47, 0.7996, 0.12], ["H", "2i", 0.4629, 0.1553, 0.3306], ["Cl", "2i", 0.1685, -0.006, 0.2149]], "relaxed_in": "r²SCAN+rVV10", "starting_structure": "a guess, made by putting other elements into a known structure and scaling its cell"}, "ground_state": {"method": "r²SCAN+rVV10", "program": "dft", "energy_above_hull_meV_per_atom": 7, "magnetic_order": "none"}, "notes_on_the_results": {"notes": ["By Löwdin's projections, Cl's p orbital along the axis of Vzz holds 1.86 electrons, and the two across it 1.87 each on average. These counts move charge from anions to cations, so they compare only between sites with like neighbours, and to about 0.03 electron. In our tests an imbalance of under 0.2 electron followed the gradient poorly.", "Where the asymmetry is near 1, Vzz's sign and axis say little."]}, "run_times": {"this_property": ["r²SCAN+rVV10 single point with electric field gradients (32 atoms, 120 k-points): 22 s on 16 vCPUs (Intel Xeon).", "r²SCAN+rVV10 single point (32 atoms, 120 k-points): 32 s on 16 vCPUs (Intel Xeon).", "Together these used 14 vCPU-minutes."]}}